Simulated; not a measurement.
{"formula": "Ba3Ca3Mn2N8", "space_group": "P2_12_12_1", "property": "refractive index and optical absorption", "method": {"name": "r²SCAN by independent particles, moved to HSE06's gap, without excitons, local fields, phonons or spin–orbit coupling", "program": "dft", "known_error": "Our tests don't cover a spectrum that fails its checks."}, "notes": ["HSE06 can hold up moments and open a false gap in a compound that is really a metal, as many with one d electron or a mixed valence are.", "Coordinates of k are in the reciprocal axes of the conventional cell.", "The remaining notes are on the crystal's structure and ground state.", "r²SCAN can choose the wrong magnetic order, or give one to a crystal that really has none."], "caution": "Some of these results are doubtful; see the notes after them.", "structure": {"cell": {"a": 9.343, "b": 9.996, "c": 11.41}, "sites": [["Ba", "4a", 0.0701, 0.005, 0.3668], ["Ba", "4a", 0.0741, 0.5142, 0.6289], ["Ba", "4a", 0.1228, 0.7227, 0.8951], ["Ca", "4a", 0.142, 0.2105, 0.1143], ["Ca", "4a", 0.209, 0.6264, 0.3553], ["Ca", "4a", 0.2188, 0.1304, 0.6476], ["Mn", "4a", 0.0369, 0.845, 0.6279], ["Mn", "4a", 0.0425, 0.3465, 0.3606], ["N", "4a", 0.0546, 0.9805, 0.086], ["N", "4a", 0.0671, 0.4652, 0.9344], ["N", "4a", 0.0726, 0.7432, 0.216], ["N", "4a", 0.0742, 0.2425, 0.7904], ["N", "4a", 0.1229, 0.2606, 0.4754], ["N", "4a", 0.1246, 0.7562, 0.5189], ["N", "4a", 0.1651, 0.9114, 0.7214], ["N", "4a", 0.1722, 0.4018, 0.2626]], "relaxed_in": "r²SCAN", "starting_structure": "a guess, made by putting other elements into another crystal's structure, and relaxing or resizing it with learned potentials"}, "values": {"refractive_index_at_589_nm": null, "onset_of_direct_absorption_at_1_per_μm_eV": null}, "ground_state": {"method": "r²SCAN", "program": "dft", "energy_above_hull_meV_per_atom": 0, "magnetic_order": "ferromagnetic"}, "notes_on_the_results": {"notes": ["The unshifted direct gap is under 0.15 eV. The dipoles grow as one over that gap, and a shift doesn't shrink them, so the absorption near the edge can be far too high. So none of the figures in these notes is given as a value.", "Optical spectrum by independent particles, in the DFT code with r²SCAN, without excitons, local fields, phonons or spin–orbit coupling. Every transition is moved up by 1.18 eV, which makes the least direct gap 1.29 eV, as in HSE06. The band gap in HSE06 is 1.26 eV, and without phonons nothing is absorbed between the two.", "The transition across r²SCAN's least direct gap, at a point near k = (0.07, 0.2, 0.25), is weak: its Kane energy 2|p|²/m is 0.02 eV, as a mean over polarisations (0.01 along a, 0.00 along b and 0.06 along c). That is summed over the 2 transitions within about 0.03 eV of the lowest. The first one at that point whose mean Kane energy is 1 eV or more lies 2.95 eV higher. But absorption is strong just above that gap, from transitions at other k-points, so this one doesn't describe the edge, which is given no Kane energy.", "Averaged over polarisations, absorption reaches 1 per μm (10⁴ cm⁻¹) at 1.29 eV, which is 0.03 eV above the band gap of 1.26 eV, and 10 per μm at 1.29 eV. At 589 nm (2.10 eV) it is 0.74 per μm.", "Up to 8 eV, the mean ε₂, smoothed by 0.1 eV, has peaks of 23 at 1.4 eV, 3.6 at 3.4 eV, 6.1 at 4.6 eV and 7.6 at 6.5 eV.", "With the ions held, the mean permittivity is 10.15 in the static limit, for a long-wave index of 3.19 and a birefringence of 0.087. At 589 nm the mean refractive index is 1.73 (1.70 along a, 1.76 along b and 1.74 along c), with a birefringence of 0.055. That photon's energy lies above the direct gap, so the index there is the real part of a complex one, and can change fast with the wavelength. The mean index rises by 2.1272 from 656 to 486 nm, for an Abbe number of 0.4, which doesn't count, since the crystal absorbs at or near those wavelengths.", "Sunlight (AM1.5G) offers 37.1 mA/cm² above the band gap of 1.26 eV, of which a film 500 nm thick on a mirror, with no reflection at its front, absorbs 30.7. With only the radiative loss of a perfect absorber with that gap, the film's efficiency would be 27.1%.", "The shift exceeds the gap that it corrects, so the strength of the absorption near the edge is uncertain. In a magnet one shift for all transitions is crude, and those within an ion's own shell, which colour many such crystals, are missing.", "The remaining notes are on the crystal's structure and ground state.", "Calculated moments can open a gap as narrow as this crystal's in one that is really a metal, as r²SCAN's do in TaSe₂, though a real gap may also be wider."]}, "run_times": {"this_property": ["HSE06 single point with band energies (64 atoms, 4 k-points, bands at 7 k-points, spin-polarised): 2.9 min on 32 vCPUs (Intel Xeon).", "r²SCAN single point with independent-particle optics (64 atoms, 108 k-points, 638 bands, k·p interpolation between the k-points, spin-polarised): 18 min on 32 vCPUs (Intel Xeon).", "r²SCAN single point with independent-particle optics (64 atoms, 108 k-points, 1 k-point for the optics, 234 empty bands, spin-polarised): 31 min on 16 vCPUs (Intel Xeon).", "Together these used 20 vCPU-hours."]}}